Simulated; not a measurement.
{"formula": "RbH", "space_group": "Fm-3m", "property": "relaxed structure and ground state", "method": {"name": "HSEsol", "program": "dft", "in_general": "The crystal is relaxed with density functional theory in a plane-wave PAW code, using HSEsol, a hybrid of PBEsol with a quarter of exact exchange at short range, with spin. DFT starts from a learned potential's guess (PET-MAD or PET-OMat) where that lies near the starting structure, and from the starting structure too where the guess goes far. A few collinear magnetic orders are tried wherever a moment survives, and the relaxation keeps the starting symmetry unless such an order lowers it. All this is at 0 K, for perfectly ordered crystals, without zero-point energy, spin–orbit coupling, a Hubbard U or long-range dispersion forces. Here r²SCAN relaxes each crystal first and searches its magnetic orders. HSEsol then relaxes it again on a coarser k-mesh, and its energy is corrected to the usual mesh by the change that r²SCAN shows between the two. In HSE06, where we tested it, that leaves an error of about 2 meV per atom in an insulator, and up to 20 in a metal. Where both functionals give a crystal no moments and a gap of over 0.15 eV, and r²SCAN shows that the coarser mesh displaces its structure, that is corrected in the same way.", "caveats": ["HSEsol keeps HSE06's screening length, which HSE06's authors chose partly by its agreement with 13 solids' measured band gaps, and this crystal may have been among them."]}, "structure": {"cell": {"a": 5.927}, "sites": [["Rb", "4a", 0, 0, 0], ["H", "4b", 0.5, 0.5, 0.5]], "relaxed_in": "HSEsol", "starting_structure": "a measured one, of the deuterated compound, from the Crystallography Open Database", "before_relaxation": {"space_group": "Fm-3m", "cell": {"a": 6.026}, "sites": [["Rb", "4a", 0, 0, 0], ["H", "4b", 0.5, 0.5, 0.5]]}}, "values": {"volume_Å3_per_atom": 26.03, "density_g_per_cm3": 2.76, "formation_energy_eV_per_atom": -0.213, "band_gap_eV": 3.73, "least_direct_gap_eV": 3.73, "magnetic_order": "none"}, "measured": ["Measured at 298 K: a = 6.026 Å (Fahlquist et al., Journal of the American Chemical Society, 2011; COD 4106785). That crystal had deuterium in place of hydrogen. The relaxed volume is 4.8% smaller."], "notes_on_the_results": {"notes": ["Relaxed RbH: space group Fm-3m, 2 atoms in the primitive cell, 26.03 Å³ per atom, 2.76 g/cm³", "Neighbours: Rb has 6 H at 2.96 Å [RbH₆ octahedron]. H has 6 Rb at 2.96 Å.", "Formation energy: −0.213 eV per atom, from bcc Rb (space group Im-3m) and H₂ molecules.", "Magnetism: no moments.", "r²SCAN had relaxed the crystal to 27.06 Å³ per atom.", "Band gap (HSEsol): 3.73 eV, direct, at L. On this structure r²SCAN's gap is 3.30 eV, and direct."]}, "run_times": {"this_calculation": ["r²SCAN single point, 3 runs (2 atoms): from 2 s (6×6×6 k-mesh, spin-polarised) to 2 s (4×4×4 k-mesh) on 4 vCPUs (AMD EPYC), summing to 6 s.", "r²SCAN relaxation, 2 runs (2 atoms): 3 s (6×6×6 k-mesh, 5 steps) and 9 s (9×9×9 k-mesh, 2 steps) on 4 vCPUs (AMD EPYC).", "HSEsol relaxation (2 atoms, 4×4×4 k-mesh, 4 steps): 4 s on 16 vCPUs (AMD EPYC).", "r²SCAN single point with band energies, 2 runs (2 atoms, 6×6×6 k-mesh): 2 s (bands at 3 k-points) and 3 s (bands at 47 k-points) on 4 vCPUs (AMD EPYC).", "HSEsol single point with band energies (2 atoms, 5×5×5 k-mesh, bands at 1 k-point): 3 s on 16 vCPUs (AMD EPYC).", "Together these used 3.4 vCPU-minutes."]}}